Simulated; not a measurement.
{"formula": "Ba3Au4In4", "space_group": "I-43m", "property": "relaxed structure and formation energy", "method": {"name": "r²SCAN", "program": "our DFT code", "known_error": "On alloys and other crystals with few anions or none in our tests, it missed measured formation enthalpies by 0.05 eV per atom and volumes by 1.5% on average. Its competing phases and elements may have used any of our builds. Put on one zero, their energies agreed within 0.13 meV per atom in nine of ten, but about one magnetic run in fifty ended in another state."}, "notes": ["A learned potential took the relaxation's first steps, and DFT finished it. No distortion of lower symmetry was looked for, except any that an order of spins or orbitals brings, so the crystal may be unstable against one.", "The values with spin–orbit coupling rest on a further run, with no atom moved. All the others leave it out. In our tests on six compounds, our DFT code and VASP differed by 0.01 eV per atom on average in the coupling's effect on the formation energy.", "The hull is built from a list of measured and predicted phases of these elements, in the same method. Most of those were relaxed by a learned potential and then loosely by DFT, which in a few left the potential's cell as it was.", "In our tests the cohesive energies of 22 transition metals missed by 0.4 eV per atom on average, and a compound carries its elements' errors in proportion.", "The states at the Fermi level are averaged over about 0.1 eV.", "The formation energy is relative to bcc Ba, fcc Au and tetragonal In."], "caution": "Some of these results are doubtful; see the notes after them.", "values": {"formation_energy_eV_per_atom": -0.621, "energy_above_hull_meV_per_atom": 82, "cohesive_energy_eV_per_atom": 3.29, "band_gap_eV": 0.0, "states_at_fermi_level_per_eV_per_atom": 0.94, "unenhanced_sommerfeld_coefficient_mJ_per_K2_per_mol_of_atoms": 2.22, "density_g_per_cm3": 8.47, "volume_Å3_per_atom": 29.59, "magnetic_order": "none", "formation_energy_with_spin_orbit_eV_per_atom": -0.636, "band_gap_with_spin_orbit_eV": 0.0, "states_at_fermi_level_with_spin_orbit_per_eV_per_atom": 0.78, "dimensions_of_bonding": 3, "is_polar": false, "nearest_neighbours_Å": {"Au–In": 2.68, "Ba–Au": 3.54}, "neighbours": {"Ba": "8 Au (4 at 3.54 and 4 at 4.23 Å), 4 In at 3.56 Å and 4 Ba at 4.33 Å", "Au": "4 In (1 at 2.68 and 3 at 2.82 Å) and 6 Ba (3 at 3.54 and 3 at 4.23 Å)", "In": "4 Au (1 at 2.68 and 3 at 2.82 Å), 3 In at 3.50 Å and 3 Ba at 3.56 Å"}, "lowest_mixture_of_other_formulas": [{"formula": "BaAuIn3", "space_group": "I4mm", "share_of_atoms": 0.455, "formation_energy_eV_per_atom": -0.616, "structure_is_by_analogy": true}, {"formula": "BaAu2", "space_group": "P6/mmm", "share_of_atoms": 0.409, "formation_energy_eV_per_atom": -0.816, "structure_is_from": "the Materials Project"}, {"formula": "BaIn2", "space_group": "Imma", "share_of_atoms": 0.136, "formation_energy_eV_per_atom": -0.655, "structure_is_from": "the Materials Project"}], "energy_above_that_mixture_meV_per_atom": 82}, "structure": {"cell": {"a": 8.666}, "sites": [["Ba", "6b", 0, 0.5, 0.5], ["Au", "8c", 0.1787, 0.1787, 0.1787], ["In", "8c", 0.3573, 0.3573, 0.3573]], "relaxed_in": "r²SCAN", "before_relaxation": {"source": "a calculated one from the Alexandria database", "space_group": "I-43m", "cell": {"a": 8.754}, "sites": [["Ba", "6b", 0, 0.5, 0.5], ["Au", "8c", 0.1799, 0.1799, 0.1799], ["In", "8c", 0.3583, 0.3583, 0.3583]]}}, "notes_on_the_results": {"notes": ["Another structure of this formula, one from Alexandria in space group Immm, lies 68 meV per atom below the crystal. That structure has a formation energy of −0.689 eV per atom and 27.3 Å³ per atom, and is listed with 11 atoms in its primitive cell. On its own mesh of k-points, that structure's gap is zero in r²SCAN.", "No lower state came from starting with parallel spins.", "Spin–orbit coupling's change in the states at the Fermi level is so large that it may come from a sharp peak in the density of states, and is then unreliable."]}, "run_times": {"relaxation_and_ground_state": ["The learned potential PET-MAD, first guess at the structure, which DFT may not use (11 atoms): 14 s on 4 vCPUs (AMD EPYC).", "Our DFT code, r²SCAN single point, 5 runs (11 atoms): from 12 s (3×3×3 k-mesh, spin-polarised) to 42 s (7×7×7 k-mesh) on 4 vCPUs (Intel Xeon), summing to 2.2 min.", "Our DFT code, r²SCAN relaxation (11 atoms, 5×5×5 k-mesh, 5 steps): 28 s on 4 vCPUs (Intel Xeon).", "Our DFT code, r²SCAN single point with band energies (11 atoms, 6×6×6 k-mesh, bands at 47 k-points): 45 s on 4 vCPUs (Intel Xeon).", "Our DFT code, r²SCAN single point with density of states (11 atoms, 4×4×4 k-mesh, 8×8×8 k-mesh for the density of states): 40 s on 4 vCPUs (Intel Xeon).", "Our DFT code, r²SCAN+SOC single point with density of states (11 atoms, 4×4×4 k-mesh, 8×8×8 k-mesh for the density of states): 27 s on 16 vCPUs (Intel Xeon).", "Together these used 25 vCPU-minutes."]}}